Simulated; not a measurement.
{"material": "amorphous Hf₃₈Al₃₄Si₂₈ oxide", "family": "amorphous high-κ oxides", "design": {"base": "Al", "second": "Hf", "second_percent": 38, "third": "Si", "third_percent": 28, "fourth": null, "fourth_percent": 0, "nitrogen": 0}, "nominal_atomic_percent": {"Al": 12.01, "Hf": 13.43, "O": 64.66, "Si": 9.89}, "method": "One cell of this glass, which learned potentials quenched from the melt and DFT then relaxed. One cell's values scatter about the glass's. Springs kept the hot anions from pairing. So fast a quench leaves more disorder than a real glass has, and the composition may really crystallise or unmix. VASP then calculated the cells in r²SCAN+rVV10 at one k-point, without spin. A cell counts as relaxed if no force is over 0.15 eV/Å. A learned potential proposes how the ions follow a strain or a field, and directions in which it slides are pinned. That can leave one cell's modulus a fifth too high. The moduli are Voigt's averages, an upper bound. Neighbours are counted within 1.32 times the cation's usual distance to its three nearest anions, and their means are over the cations. The mean bond length averages each kind of bond's median. The formation energy is from the elements' crystals and molecules, whose runs had their own cutoff and k-meshes, with no correction. The electrons' responses are plain r²SCAN's. The spectrum is of independent electrons on a finer mesh, with the empty bands raised by HSE06's shift. Tauc's line is fitted where α is 30,000 to 200,000 per cm, and no gap is given where it ends well below the cells' lowest transitions. The index is at 633 nm, from ε∞ in a finite field, with that spectrum's dispersion.", "check_against_measurements": {"summary": "Against measurements on dense films and bulk glasses of oxides and oxynitrides, this method's mean error, and its root-mean-square error in a change, were: density 1% low and 5% (45 cases); Young's modulus 18% low and 21% (29 cases); index 1% high and 3% (34 cases); dielectric constant κ 3% low and 37% (76 cases); Tauc gap 13% low and 23% (31 cases, and 1 with no value). Over amorphous materials of all sorts, they were 1% high and 2% for 50 bond lengths, and 1% high and 13% for 53 coordination numbers. No formation energy or thermal conductivity was compared.", "properties": {"density": {"bar": "met", "least_change_taken_as_resolved": "12%"}, "Young's modulus": {"bar": "missed, with an error in a change of 21% (23% among films), against a bar of 11% and 64% for predicting no change", "least_change_taken_as_resolved": "26%"}, "refractive index": {"bar": "missed, with an error in a change of 4.1% among films, against a bar of 3.5% and 19% for predicting no change", "least_change_taken_as_resolved": "7%"}, "dielectric constant κ": {"bar": "missed, with an error in a change of 37% (45% among films), against a bar of 15% and 90% for predicting no change", "least_change_taken_as_resolved": "57%"}, "Tauc gap": {"bar": "missed, with an error in a change of 23%, against a bar of 9% and 39% for predicting no change", "least_change_taken_as_resolved": "26%"}, "mean bond length": {"bar": "missed, with an error in a change of 2.7% among films, against a bar of 2% and 22% for predicting no change", "least_change_taken_as_resolved": "4%"}, "mean coordination number": {"bar": "missed, with an error in a change of 13% (15% among films), against a bar of 10% and 69% for predicting no change", "least_change_taken_as_resolved": "17%"}}}, "atoms_in_the_cell": {"Al": 12, "Hf": 13, "O": 64, "Si": 10}, "density_g_per_cm3": 5.42, "youngs_modulus_gpa": 126.588, "mean_coordination": 4.914, "mean_bond_length_angstrom": 1.888, "formation_energy_ev_per_atom": -3.326, "static_dielectric_constant": 8.957, "refractive_index": 1.783, "tauc_gap_ev": 6.139, "bulk_modulus_gpa": 96.164, "shear_modulus_gpa": 49.425, "electronic_dielectric_constant": 3.115, "hse06_gap_between_levels_at_gamma_ev": 5.951, "failures": [], "structure_from_the_learned_potential": {"cubic_cell_side_angstrom": 10.665, "positions_angstrom": {"Al": [[8.66, 5.082, 2.03], [5.778, 4.702, 1.624], [7.853, 3.311, 8.616], [8.729, 6.251, 8.124], [0.338, 5.594, 10.377], [7.77, 9.305, 9.686], [7.033, 6.846, 10.626], [0.673, 5.641, 3.764], [2.676, 4.178, 2.237], [1.864, 10.554, 2.639], [9.365, 7.952, 1.399], [0.308, 3.977, 8.042]], "Hf": [[5.752, 6.541, 4.635], [5.919, 0.382, 3.569], [4.011, 5.575, 10.075], [2.333, 8.398, 4.812], [1.451, 0.689, 6.151], [7.558, 3.94, 5.863], [10.141, 8.964, 7.277], [7.629, 1.86, 0.957], [7.091, 9.427, 6.158], [5.851, 1.366, 8.876], [2.04, 7.546, 1.261], [9.301, 10.614, 3.733], [9.043, 7.307, 4.671]], "O": [[4.599, 7.14, 8.95], [0.31, 8.719, 9.031], [7.44, 0.322, 4.941], [5.11, 1.943, 4.476], [1.38, 9.428, 0.652], [6.002, 5.498, 0.027], [0.082, 7.111, 0.738], [9.615, 5.85, 3.309], [7.991, 7.358, 9.278], [3.039, 0.872, 1.805], [5.358, 9.393, 2.524], [5.643, 10.328, 7.69], [6.497, 8.513, 0.222], [8.66, 3.154, 4.379], [4.076, 4.384, 1.147], [10.015, 4.646, 0.98], [2.293, 10.601, 4.449], [9.333, 7.161, 6.759], [5.955, 5.918, 2.826], [2.129, 8.743, 2.866], [0.216, 0.603, 9.853], [3.946, 4.28, 8.638], [3.963, 7.381, 4.494], [5.989, 7.594, 6.696], [1.886, 5.808, 2.493], [0.72, 7.124, 4.737], [1.21, 9.348, 6.33], [0.762, 3.706, 9.938], [1.394, 3.121, 1.721], [7.366, 3.831, 1.812], [3.298, 0.621, 6.978], [7.711, 4.857, 7.816], [5.67, 4.385, 5.182], [9.575, 2.181, 0.886], [7.193, 0.359, 10.029], [7.802, 0.541, 2.5], [1.053, 2.248, 7.732], [3.529, 3.342, 6.211], [10.593, 1.542, 5.0], [6.856, 2.461, 7.393], [4.3, 1.741, 10.031], [4.465, 10.073, 0.169], [9.783, 3.776, 6.503], [9.269, 9.33, 0.184], [6.881, 2.863, 9.971], [1.659, 4.867, 7.383], [2.09, 6.067, 10.4], [10.124, 5.484, 8.844], [9.411, 2.558, 8.761], [7.144, 8.104, 4.55], [5.58, 1.433, 1.646], [3.931, 5.974, 6.679], [7.761, 5.768, 5.186], [9.331, 8.635, 2.991], [10.296, 0.345, 7.344], [3.628, 8.643, 6.939], [3.549, 3.905, 3.672], [8.174, 6.632, 1.266], [5.128, 9.971, 5.288], [0.66, 4.027, 4.374], [0.177, 0.259, 2.656], [9.231, 9.318, 5.417], [8.187, 9.516, 7.934], [4.073, 7.568, 0.921]], "Si": [[10.173, 3.127, 5.024], [5.08, 8.861, 1.039], [4.548, 7.318, 7.375], [4.339, 10.128, 6.703], [4.247, 0.926, 0.774], [10.536, 1.43, 8.509], [0.184, 9.701, 10.295], [3.205, 4.577, 7.224], [4.422, 3.335, 4.849], [0.158, 3.201, 0.721]]}}, "structure_relaxed_by_dft": {"cubic_cell_side_angstrom": 10.656, "positions_angstrom": {"Al": [[8.656, 5.069, 2.032], [5.781, 4.688, 1.612], [7.825, 3.311, 8.603], [8.711, 6.248, 8.114], [0.341, 5.589, 10.367], [7.762, 9.302, 9.677], [7.032, 6.839, 10.62], [0.681, 5.632, 3.771], [2.678, 4.169, 2.229], [1.858, 10.53, 2.644], [9.359, 7.945, 1.399], [0.293, 3.982, 8.034]], "Hf": [[5.759, 6.543, 4.615], [5.922, 0.383, 3.565], [4.016, 5.581, 10.072], [2.339, 8.387, 4.828], [1.453, 0.693, 6.15], [7.545, 3.934, 5.854], [10.147, 8.949, 7.27], [7.621, 1.844, 0.95], [7.094, 9.417, 6.158], [5.819, 1.375, 8.865], [2.038, 7.537, 1.266], [9.29, 10.6, 3.739], [9.039, 7.296, 4.666]], "O": [[4.605, 7.143, 8.944], [0.314, 8.711, 9.032], [7.446, 0.324, 4.94], [5.129, 1.954, 4.484], [1.378, 9.425, 0.673], [6.01, 5.484, 0.018], [0.085, 7.105, 0.737], [9.616, 5.836, 3.308], [7.985, 7.357, 9.271], [3.044, 0.857, 1.828], [5.366, 9.388, 2.516], [5.656, 10.318, 7.678], [6.495, 8.505, 0.222], [8.652, 3.156, 4.358], [4.08, 4.379, 1.146], [10.011, 4.637, 0.979], [2.288, 10.59, 4.453], [9.32, 7.152, 6.753], [5.961, 5.91, 2.808], [2.134, 8.726, 2.877], [0.22, 0.605, 9.839], [3.932, 4.282, 8.634], [3.964, 7.366, 4.493], [5.992, 7.587, 6.685], [1.885, 5.798, 2.492], [0.721, 7.115, 4.743], [1.225, 9.345, 6.339], [0.754, 3.701, 9.915], [1.401, 3.111, 1.708], [7.365, 3.819, 1.801], [3.302, 0.633, 6.985], [7.689, 4.857, 7.803], [5.656, 4.4, 5.186], [9.566, 2.167, 0.874], [7.179, 0.36, 10.015], [7.795, 0.537, 2.498], [1.04, 2.252, 7.717], [3.517, 3.342, 6.208], [10.576, 1.533, 5.004], [6.831, 2.461, 7.375], [4.277, 1.754, 10.031], [4.467, 10.075, 0.162], [9.763, 3.765, 6.5], [9.261, 9.324, 0.189], [6.855, 2.853, 9.957], [1.638, 4.879, 7.365], [2.091, 6.056, 10.395], [10.101, 5.48, 8.839], [9.384, 2.557, 8.746], [7.143, 8.106, 4.538], [5.578, 1.442, 1.649], [3.913, 5.976, 6.675], [7.756, 5.762, 5.176], [9.323, 8.625, 2.991], [10.28, 0.337, 7.338], [3.635, 8.643, 6.927], [3.539, 3.896, 3.671], [8.177, 6.622, 1.264], [5.127, 9.97, 5.276], [0.665, 4.019, 4.383], [0.174, 0.257, 2.657], [9.236, 9.306, 5.419], [8.189, 9.509, 7.933], [4.07, 7.559, 0.911]], "Si": [[10.159, 3.12, 5.02], [5.077, 8.855, 1.031], [4.549, 7.314, 7.365], [4.345, 10.132, 6.695], [4.24, 0.934, 0.781], [10.514, 1.431, 8.497], [0.185, 9.697, 10.297], [3.187, 4.579, 7.22], [4.419, 3.34, 4.85], [0.16, 3.188, 0.712]]}}, "run_times": ["melt and quench on the learned potential PET-MAD-S 1.6 (with VASP's single points, to correct its pressure), 6 runs (99 to 102 atoms): 6,050 to 8,520 s each on 4 vCPUs (AMD EPYC).", "r²SCAN+rVV10 relaxation in VASP, 6 runs (99 to 102 atoms): 312 to 884 s each on 16 vCPUs (AMD EPYC, Intel Xeon).", "r²SCAN response to a field in VASP, 4 runs (99 to 102 atoms): 658 to 1,421 s each on 16 vCPUs (AMD EPYC, Intel Xeon).", "r²SCAN+rVV10 force constants in VASP, 4 runs (99 to 102 atoms): 469 to 797 s each on 16 vCPUs (AMD EPYC, Intel Xeon).", "r²SCAN+rVV10 elastic constants in VASP, 6 runs (99 to 102 atoms): 694 to 1,452 s each on 16 vCPUs (AMD EPYC, Intel Xeon).", "HSE06 levels in VASP, 4 runs (99 to 102 atoms): 135 to 215 s each on 16 vCPUs (AMD EPYC, Intel Xeon).", "r²SCAN optical spectrum in VASP, 4 runs (99 to 102 atoms): 367 to 886 s each on 16 vCPUs (AMD EPYC, Intel Xeon)."]}